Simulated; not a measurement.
{"formula": "MgFe3Cr8O16", "space_group": "P-4m2", "property": "infrared spectrum", "method": {"name": "r²SCAN+U (U = 2.5 eV on Fe and 1 eV on Cr), from the harmonic vibrations at Γ and the Born charges, with those charges from Berry phases, and with the electronic permittivity in HSE06", "program": "dft", "known_error": "In our tests of r²SCAN on 200 measured infrared and Raman lines of 41 crystals, half of the frequencies were within 1.6% and nine in ten within 7%, soft ones worst, but no intensity was compared with a measurement; none of those tests was on a magnet."}, "notes": ["In our tests HSE06's electronic permittivity was 5% below the measured one in MnO, and 7 to 25% below PBEsol+U's in four oxides.", "By symmetry, the optical modes are 13A1 + 6B1, seen in Raman spectra alone; 14B2 + 21E, seen in both Raman and infrared spectra; and 6A2, seen in neither.", "Only a few kinds of bond are examined in naming a mode's motion, so it may also stretch others.", "The magnetic order has less symmetry than the atoms, and the modes are averaged over its domains, so any splitting that it causes is left out.", "The lines are at their harmonic, transverse frequencies. Stability away from Γ wasn't calculated. Intensities are areas, averaged over directions and for a mole of the formula as it's written. A relative one has the largest as 100, and is null where symmetry forbids the line. Brackets give the direction of the field that is absorbed. Only the main shares of the kinetic energy are given.", "The remaining notes are on the crystal's structure and ground state.", "In our tests on oxides, the gap in r²SCAN with a U missed measured ones by 0.5 eV on average, and was about as often too wide as too narrow.", "r²SCAN+U can choose the wrong magnetic order, or give one to a crystal that really has none."], "caution": "The crystal's structure or ground state is in some doubt; see the notes after the results.", "values": {"infrared_active_lines": 35, "strongest_line_cm-1": 465, "its_intensity_km_per_mol": 5692, "total_intensity_km_per_mol": 21256, "highest_polar_longitudinal_frequency_cm-1": 718, "lines": [{"frequency_cm-1": 108, "symmetry": "E (⊥ c)", "relative_intensity": 0, "raman_active": true, "kinetic_energy": "Fe 55%, Cr 27%, O 17%"}, {"frequency_cm-1": 128, "symmetry": "E (⊥ c)", "relative_intensity": 3, "raman_active": true, "kinetic_energy": "Fe 58%, Cr 26%"}, {"frequency_cm-1": 156, "symmetry": "E (⊥ c)", "relative_intensity": 15, "raman_active": true, "kinetic_energy": "Fe 73%, Cr 15%"}, {"frequency_cm-1": 177, "symmetry": "E (⊥ c)", "relative_intensity": 0, "raman_active": true, "kinetic_energy": "Fe 44%, Cr 39%, O 18%"}, {"frequency_cm-1": 201, "symmetry": "E (⊥ c)", "relative_intensity": 0, "raman_active": true, "kinetic_energy": "Cr 77%, O 23%"}, {"frequency_cm-1": 207, "symmetry": "A2", "relative_intensity": null, "raman_active": false, "kinetic_energy": "Cr 80%, O 20%"}, {"frequency_cm-1": 208, "symmetry": "B2 (∥ c)", "relative_intensity": 0, "raman_active": true, "kinetic_energy": "Fe 84%"}, {"frequency_cm-1": 211, "symmetry": "B2 (∥ c)", "relative_intensity": 1, "raman_active": true, "kinetic_energy": "Fe 62%, Cr 25%"}, {"frequency_cm-1": 211, "symmetry": "A1", "relative_intensity": null, "raman_active": true, "kinetic_energy": "Fe 84%"}, {"frequency_cm-1": 228, "symmetry": "E (⊥ c)", "relative_intensity": 2, "raman_active": true, "kinetic_energy": "Cr 32%, Fe 24%, O 22%"}, {"frequency_cm-1": 257, "symmetry": "B2 (∥ c)", "relative_intensity": 0, "raman_active": true, "kinetic_energy": "Cr 60%, O 23%"}, {"frequency_cm-1": 258, "symmetry": "A2", "relative_intensity": null, "raman_active": false, "kinetic_energy": "Cr 85%, O 15%"}, {"frequency_cm-1": 264, "symmetry": "B1", "relative_intensity": null, "raman_active": true, "kinetic_energy": "Cr 86%"}, {"frequency_cm-1": 269, "symmetry": "A1", "relative_intensity": null, "raman_active": true, "kinetic_energy": "Cr 65%, O 25%"}, {"frequency_cm-1": 286, "symmetry": "E (⊥ c)", "relative_intensity": 0, "raman_active": true, "kinetic_energy": "Cr 69%, O 27%"}, {"frequency_cm-1": 299, "symmetry": "B2 (∥ c)", "relative_intensity": 0, "raman_active": true, "kinetic_energy": "Mg 41%, Cr 31%, O 18%"}, {"frequency_cm-1": 312, "symmetry": "B1", "relative_intensity": null, "raman_active": true, "kinetic_energy": "Cr 98%"}, {"frequency_cm-1": 313, "symmetry": "A1", "relative_intensity": null, "raman_active": true, "kinetic_energy": "Cr 96%"}, {"frequency_cm-1": 317, "symmetry": "E (⊥ c)", "relative_intensity": 0, "raman_active": true, "kinetic_energy": "Mg 36%, Cr 32%, O 22%"}, {"frequency_cm-1": 371, "symmetry": "B2 (∥ c)", "relative_intensity": 1, "raman_active": true, "kinetic_energy": "Cr 62%, O 20%, Mg 15%"}, {"frequency_cm-1": 376, "symmetry": "A1", "relative_intensity": null, "raman_active": true, "kinetic_energy": "Cr 80%, O 19%"}, {"frequency_cm-1": 388, "symmetry": "E (⊥ c)", "relative_intensity": 35, "raman_active": true, "kinetic_energy": "Cr 58%, Mg 20%, O 17%"}, {"frequency_cm-1": 406, "symmetry": "B2 (∥ c)", "relative_intensity": 4, "raman_active": true, "kinetic_energy": "Cr 71%"}, {"frequency_cm-1": 421, "symmetry": "A2", "relative_intensity": null, "raman_active": false, "kinetic_energy": "O 100%", "motion": "stretches Cr–O"}, {"frequency_cm-1": 422, "symmetry": "E (⊥ c)", "relative_intensity": 0, "raman_active": true, "kinetic_energy": "O 99%", "motion": "stretches Cr–O"}, {"frequency_cm-1": 424, "symmetry": "E (⊥ c)", "relative_intensity": 2, "raman_active": true, "kinetic_energy": "O 71%, Cr 27%", "motion": "stretches Cr–O"}, {"frequency_cm-1": 438, "symmetry": "A2", "relative_intensity": null, "raman_active": false, "kinetic_energy": "O 87%", "motion": "stretches Cr–O"}, {"frequency_cm-1": 444, "symmetry": "B1", "relative_intensity": null, "raman_active": true, "kinetic_energy": "O 92%", "motion": "stretches Cr–O"}, {"frequency_cm-1": 444, "symmetry": "E (⊥ c)", "relative_intensity": 5, "raman_active": true, "kinetic_energy": "O 76%, Cr 23%", "motion": "stretches Cr–O"}, {"frequency_cm-1": 446, "symmetry": "B1", "relative_intensity": null, "raman_active": true, "kinetic_energy": "O 95%", "motion": "stretches Cr–O"}, {"frequency_cm-1": 447, "symmetry": "A1", "relative_intensity": null, "raman_active": true, "kinetic_energy": "O 100%", "motion": "stretches Cr–O"}, {"frequency_cm-1": 449, "symmetry": "A2", "relative_intensity": null, "raman_active": false, "kinetic_energy": "O 83%, Cr 17%", "motion": "stretches Cr–O"}, {"frequency_cm-1": 454, "symmetry": "B2 (∥ c)", "relative_intensity": 10, "raman_active": true, "kinetic_energy": "O 88%", "motion": "stretches Cr–O"}, {"frequency_cm-1": 455, "symmetry": "A1", "relative_intensity": null, "raman_active": true, "kinetic_energy": "O 90%", "motion": "stretches Cr–O"}, {"frequency_cm-1": 459, "symmetry": "A2", "relative_intensity": null, "raman_active": false, "kinetic_energy": "O 95%", "motion": "stretches Cr–O"}, {"frequency_cm-1": 460, "symmetry": "E (⊥ c)", "relative_intensity": 49, "raman_active": true, "kinetic_energy": "O 76%, Cr 23%", "motion": "stretches Cr–O"}, {"frequency_cm-1": 463, "symmetry": "B1", "relative_intensity": null, "raman_active": true, "kinetic_energy": "O 98%", "motion": "stretches Cr–O"}, {"frequency_cm-1": 464, "symmetry": "B2 (∥ c)", "relative_intensity": 63, "raman_active": true, "kinetic_energy": "O 70%, Cr 29%", "motion": "stretches Cr–O"}, {"frequency_cm-1": 465, "symmetry": "E (⊥ c)", "relative_intensity": 100, "raman_active": true, "kinetic_energy": "O 70%, Cr 28%", "motion": "stretches Cr–O"}, {"frequency_cm-1": 472, "symmetry": "A1", "relative_intensity": null, "raman_active": true, "kinetic_energy": "Cr 69%, O 31%"}, {"frequency_cm-1": 474, "symmetry": "E (⊥ c)", "relative_intensity": 3, "raman_active": true, "kinetic_energy": "O 70%, Cr 30%", "motion": "stretches Cr–O"}, {"frequency_cm-1": 477, "symmetry": "B1", "relative_intensity": null, "raman_active": true, "kinetic_energy": "O 98%", "motion": "stretches Cr–O"}, {"frequency_cm-1": 480, "symmetry": "A1", "relative_intensity": null, "raman_active": true, "kinetic_energy": "O 73%, Cr 27%", "motion": "stretches Cr–O"}, {"frequency_cm-1": 490, "symmetry": "E (⊥ c)", "relative_intensity": 3, "raman_active": true, "kinetic_energy": "O 94%", "motion": "stretches Cr–O"}, {"frequency_cm-1": 526, "symmetry": "B2 (∥ c)", "relative_intensity": 0, "raman_active": true, "kinetic_energy": "O 91%"}, {"frequency_cm-1": 544, "symmetry": "E (⊥ c)", "relative_intensity": 0, "raman_active": true, "kinetic_energy": "O 90%", "motion": "stretches Cr–O"}, {"frequency_cm-1": 565, "symmetry": "A1", "relative_intensity": null, "raman_active": true, "kinetic_energy": "O 75%, Cr 25%", "motion": "stretches Cr–O"}, {"frequency_cm-1": 568, "symmetry": "E (⊥ c)", "relative_intensity": 13, "raman_active": true, "kinetic_energy": "O 82%, Cr 18%", "motion": "stretches Cr–O"}, {"frequency_cm-1": 570, "symmetry": "B2 (∥ c)", "relative_intensity": 0, "raman_active": true, "kinetic_energy": "O 76%, Cr 24%", "motion": "stretches Cr–O"}, {"frequency_cm-1": 572, "symmetry": "E (⊥ c)", "relative_intensity": 3, "raman_active": true, "kinetic_energy": "O 92%", "motion": "stretches Cr–O"}, {"frequency_cm-1": 593, "symmetry": "E (⊥ c)", "relative_intensity": 14, "raman_active": true, "kinetic_energy": "O 93%", "motion": "stretches Cr–O"}, {"frequency_cm-1": 596, "symmetry": "B2 (∥ c)", "relative_intensity": 4, "raman_active": true, "kinetic_energy": "O 94%", "motion": "stretches Cr–O"}, {"frequency_cm-1": 607, "symmetry": "E (⊥ c)", "relative_intensity": 17, "raman_active": true, "kinetic_energy": "O 85%", "motion": "stretches Cr–O and Mg–O"}, {"frequency_cm-1": 607, "symmetry": "B2 (∥ c)", "relative_intensity": 22, "raman_active": true, "kinetic_energy": "O 81%, Cr 16%", "motion": "stretches Cr–O"}, {"frequency_cm-1": 635, "symmetry": "A1", "relative_intensity": null, "raman_active": true, "kinetic_energy": "O 92%", "motion": "stretches Cr–O"}, {"frequency_cm-1": 640, "symmetry": "B2 (∥ c)", "relative_intensity": 0, "raman_active": true, "kinetic_energy": "O 92%", "motion": "stretches Cr–O"}, {"frequency_cm-1": 641, "symmetry": "A1", "relative_intensity": null, "raman_active": true, "kinetic_energy": "O 94%", "motion": "stretches Cr–O"}, {"frequency_cm-1": 658, "symmetry": "B2 (∥ c)", "relative_intensity": 0, "raman_active": true, "kinetic_energy": "O 86%"}, {"frequency_cm-1": 659, "symmetry": "A1", "relative_intensity": null, "raman_active": true, "kinetic_energy": "O 92%"}, {"frequency_cm-1": 681, "symmetry": "A1", "relative_intensity": null, "raman_active": true, "kinetic_energy": "O 100%"}]}, "structure": {"cell": {"a": 5.89, "c": 8.49}, "sites": [["Mg", "1a", 0, 0, 0], ["Fe", "1c", 0.5, 0.5, 0.5], ["Fe", "2g", 0, 0.5, 0.2517], ["Cr", "4j", 0.2498, 0, 0.3735], ["Cr", "4k", 0.249, 0.5, 0.8758], ["O", "4j", 0.227, 0, 0.6088], ["O", "4j", 0.2697, 0, 0.1375], ["O", "4k", 0.227, 0.5, 0.6409], ["O", "4k", 0.2722, 0.5, 0.1101]], "relaxed_in": "r²SCAN+U (U = 2.5 eV on Fe and 1 eV on Cr)", "starting_structure": "a calculated one from the Materials Project"}, "ground_state": {"method": "r²SCAN+U", "program": "dft", "energy_above_hull_meV_per_atom": 0, "magnetic_order": "ferrimagnetic", "kind_of_order_is_decided_in_this_method": false}, "notes_on_the_results": {"notes": ["The Born charges, as means over directions and each element's atoms, are 2.24 for Mg, 2.81 for Fe, 3.12 for Cr and −2.23 for O. A line's dipole needn't follow from the mean Born charges, since their principal values run from 2.20 to 3.15 for Fe, from 2.33 to 4.36 for Cr and from −2.59 to −1.77 for O.", "The remaining notes are on the crystal's structure and ground state.", "The magnetic order is undecided, since the states that were compared may fill their orbitals differently.", "In its magnetic order, a distortion strains the crystal by up to 0.3% and shifts atoms by up to 0.02 Å, which is averaged out in the structure that is given."]}, "run_times": {"this_property": ["r²SCAN+U finite-difference Γ-point phonons with their ground state (28 atoms, 72 k-points, spin-polarised): 62 min on 16 vCPUs (AMD EPYC).", "r²SCAN+U single point with Berry-phase polarisation, 31 runs (28 atoms, 100 k-points, spin-polarised): 34 s to 4.3 min each on 16 vCPUs, summing to 41 min.", "r²SCAN+U single point with Berry-phase polarisation, 49 runs (28 atoms, 100 k-points, spin-polarised): 80 s to 15 min each on 4 vCPUs, summing to 3.8 h.", "r²SCAN+U single point with Berry-phase polarisation, 7 runs (28 atoms, 100 k-points, spin-polarised): 6 s each on one H100 GPU, summing to 40 s.", "HSE06 single point (28 atoms, 18 k-points, spin-polarised): 6.3 min on 16 vCPUs (AMD EPYC).", "HSE06 DFPT permittivity and Born charges with their ground state (28 atoms, 18 k-points, further k-points of its own for the field's response, spin-polarised): 8.0 min on 32 vCPUs (AMD EPYC).", "Together these used 49 vCPU-hours and 40 s of an H100."]}}